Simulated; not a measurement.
{"title": "The residual resistivity of Mo (bcc) with P on sites of Mo, 3.0 for each 100 of all its sites", "composition, at.%": {"Mo": 97.0, "P": 3.0}, "the perfect crystal": "Mo (bcc), Im-3m (229)", "series": ["The residual resistivity of Mo (bcc) with P on sites of Mo", "The residual resistivity of Mo (bcc) with defects, about 3 for each 100 of all the crystal's sites", "The residual resistivity of metals with P on sites of the host, about 3 for each 100 of all the crystal's sites"], "method": "The Kubo–Greenwood formula, summed by our own script on the levels and velocities of plane-wave PAW DFT in VASP 6.6.1, in r²SCAN, PBEsol and LDA, all on structures that PBEsol relaxed at 400 eV on 2×2×2 k-points. Each method has one self-consistent run on each cell, on 8 other inequivalent k-points, at 400 eV, with a Gaussian smearing of 0.1 eV and the PBE PAW datasets P and Mo. The runs have no spin, and no moments were tried. A periodic cell conducts perfectly by itself, so each one's conductivity, as a mean over directions, was summed with an added scattering rate η of 0.1 to 0.5 eV (a Lorentzian's half width), and fitted to 1/(ρ + aη) + cη. The result is the cells' mean ρ, and the extrapolation is our own. The atoms are at rest, so it leaves out phonons, as well as grain boundaries, surfaces, spin–orbit coupling and localisation beyond the cell.", "structures found by": "Three supercells of different shapes each had 200 Mo sites. In each, 6 random Mo atoms were replaced by P. Each cell was shaken and relaxed on the learned potential PET-MAD, and PBEsol then relaxed its atoms and its cell. The disorder is frozen in, and wasn't annealed. We didn't calculate whether the crystal would hold so much, or would hold it in this form, so a real film may instead have other defects, clusters or a second phase.", "our tests": "We compared about 680 of our results with about 3 defects for each 100 sites, in PBEsol, with the dilute limit by another method and program, which they needn't match exactly. In hosts with ample carriers, about 530 defects with no spin gave a median of 0.99 times that limit, with four fifths between 0.78 and 1.22 times, and all between 0.3 and 2.5. Another 70 weak scatterers, whose limit is under 5 µΩ·cm, gave 0.8 to 2.3 times, and 34 that were run with spin 0.2 to 1.9. In semimetals and other hosts with few carriers, 46 gave 0.1 to 3.3 times. That leaves out the cases that we call unresolved and ten whose guests lay in another place, and no larger amount was compared. The functionals share these errors, so their spread is no bound on them.", "lab check": "This method narrowly passed its lab check on crystals. r²SCAN (or PBEsol, for three with moments) was off by a factor of 1.32 on average, where our limit for passing is 1.35, against the measured residual resistivities of 21 crystals with 2 to 26% of vacancies or solutes. It gave 0.6 to 1.3 times the measured value, but 3.5 times for one nitride whose perfect crystal is unstable. It put in the right order all ten pairs that differ only in amount, and whose measured values differ by over 20%. None had interstitials or exchanged atoms, and none was of NiAl, TiN, Ru, Mo, Rh or Ir.", "results": {"r²SCAN": {"the residual resistivity, in µΩ·cm": 23.7, "the same from each cell alone, µΩ·cm": [27.7, 21.3, 22.1], "the same from η of 0.2 to 0.6 eV, µΩ·cm": 25.5, "the same for the perfect crystal, which should give zero, µΩ·cm": 0.1, "states at the Fermi level, per eV and atom": 0.54, "the perfect crystal's states there": 0.52}, "PBEsol": {"the residual resistivity, in µΩ·cm": 22.8, "the same from each cell alone, µΩ·cm": [27.1, 20.2, 21.2], "the same from η of 0.2 to 0.6 eV, µΩ·cm": 24.5, "the same for the perfect crystal, which should give zero, µΩ·cm": 0.1, "states at the Fermi level, per eV and atom": 0.59, "the perfect crystal's states there": 0.57}, "LDA": {"the residual resistivity, in µΩ·cm": 22.5, "the same from each cell alone, µΩ·cm": [26.5, 19.8, 21.2], "the same from η of 0.2 to 0.6 eV, µΩ·cm": 24.2, "the same for the perfect crystal, which should give zero, µΩ·cm": 0.1, "states at the Fermi level, per eV and atom": 0.59, "the perfect crystal's states there": 0.57}}, "the methods' range, as % of their mean": 5, "the resistivity over the number of defects for each 100 of all the sites, µΩ·cm": {"r²SCAN": 7.9, "PBEsol": 7.6, "LDA": 7.5}, "each element's rough share of the states at the Fermi level within the atoms' spheres, in r²SCAN, %": {"Mo": 99, "P": 1}, "the relaxed cells, in PBEsol": {"density, g/cm³": 10.3, "the perfect crystal's density, g/cm³": 10.5, "swelling over the perfect crystal with as many sites, % by volume (unsure by 0.5 points or more)": -0.8, "the largest principal strain of any cell against the perfect crystal, at equal volumes, % (unsure by up to 2 points)": 0.1, "rms move of the atoms from their sites, Å": 0.02, "shortest and typical distance from an atom of the first element to the nearest of the second, Å": {"P–P": [3.12, 5.23], "P–Mo": [2.5, 2.66], "Mo–Mo": [2.66, 2.69]}}, "the first cell": {"vectors, Å": [[-3.11, -6.22, -12.447], [3.106, -12.452, 6.23], [-14.018, -1.564, 4.678]], "atoms, Å": [["P", -7.8, -10.9, -4.67], ["P", -9.33, -15.56, 0.01], ["P", -4.69, -10.9, 1.56], ["P", -12.45, -6.22, 3.13], ["P", -9.47, -3.26, 3.24], ["P", -7.67, -1.43, 1.45], ["Mo", -9.31, -18.68, -3.14], ["Mo", -7.78, -17.1, -4.67], ["Mo", -6.23, -15.55, -6.22], ["Mo", -6.25, -18.66, -3.12], ["Mo", -4.67, -17.11, -4.66], ["Mo", -3.11, -15.56, -6.22], ["Mo", -1.57, -14.0, -7.78], ["Mo", -1.55, -17.13, -4.66], ["Mo", -14.01, -14.02, -4.65], ["Mo", -12.46, -12.46, -6.2], ["Mo", -14.0, -17.13, -1.55], ["Mo", -12.46, -15.57, -3.1], ["Mo", -10.9, -14.01, -4.66], ["Mo", -9.35, -12.44, -6.21], ["Mo", -7.81, -10.88, -7.78], ["Mo", -6.25, -9.34, -9.33], ["Mo", -4.68, -7.79, -10.89], ["Mo", -12.45, -18.69, 0.01], ["Mo", -10.88, -17.13, -1.54], ["Mo", -9.35, -15.57, -3.09], ["Mo", -7.79, -14.01, -4.65], ["Mo", -6.25, -12.44, -6.2], ["Mo", -4.69, -10.9, -7.78], ["Mo", -3.12, -9.34, -9.33], ["Mo", -7.8, -17.12, -1.54], ["Mo", -6.24, -15.56, -3.1], ["Mo", -4.68, -14.0, -4.66], ["Mo", -3.11, -12.45, -6.21], ["Mo", -1.55, -10.89, -7.79], ["Mo", -4.69, -17.12, -1.55], ["Mo", -3.12, -15.55, -3.1], ["Mo", -1.55, -14.0, -4.66], ["Mo", 0.0, -15.56, -3.11], ["Mo", -15.58, -9.35, -6.2], ["Mo", -14.0, -7.82, -7.78], ["Mo", -14.01, -10.9, -4.66], ["Mo", -12.46, -9.33, -6.22], ["Mo", -10.93, -7.82, -7.78], ["Mo", -14.01, -14.01, -1.54], ["Mo", -12.45, -12.46, -3.09], ["Mo", -10.89, -10.9, -4.66], ["Mo", -9.35, -9.34, -6.22], ["Mo", -7.81, -7.78, -7.78], ["Mo", -6.23, -6.22, -9.33], ["Mo", -12.45, -15.58, 0.02], ["Mo", -10.88, -14.02, -1.54], ["Mo", -9.34, -12.45, -3.11], ["Mo", -6.25, -9.35, -6.21], ["Mo", -4.69, -7.79, -7.78], ["Mo", -3.11, -6.22, -9.34], ["Mo", -10.89, -17.12, 1.55], ["Mo", -7.79, -14.02, -1.53], ["Mo", -6.25, -12.45, -3.1], ["Mo", -4.69, -10.89, -4.65], ["Mo", -3.12, -9.34, -6.22], ["Mo", -1.56, -7.77, -7.77], ["Mo", -7.8, -17.12, 1.57], ["Mo", -6.25, -15.57, 0.01], ["Mo", -4.68, -14.01, -1.55], ["Mo", -3.12, -12.45, -3.1], ["Mo", -1.57, -10.89, -4.66], ["Mo", -3.13, -15.56, 0.01], ["Mo", -1.57, -14.0, -1.54], ["Mo", 0.0, -12.44, -3.11], ["Mo", 0.0, -15.56, 0.01], ["Mo", -14.01, -7.78, -4.66], ["Mo", -12.46, -6.23, -6.23], ["Mo", -14.01, -10.9, -1.55], ["Mo", -12.46, -9.35, -3.12], ["Mo", -10.89, -7.78, -4.67], ["Mo", -9.36, -6.23, -6.24], ["Mo", -12.46, -12.46, 0.01], ["Mo", -10.9, -10.9, -1.55], ["Mo", -9.34, -9.34, -3.11], ["Mo", -7.79, -7.79, -4.66], ["Mo", -6.25, -6.23, -6.22], ["Mo", -4.68, -4.67, -7.77], ["Mo", -12.46, -15.56, 3.14], ["Mo", -10.89, -14.02, 1.56], ["Mo", -9.35, -12.46, 0.01], ["Mo", -7.79, -10.9, -1.56], ["Mo", -6.25, -9.35, -3.11], ["Mo", -4.67, -7.78, -4.66], ["Mo", -3.12, -6.23, -6.22], ["Mo", -9.34, -15.56, 3.13], ["Mo", -7.79, -14.01, 1.56], ["Mo", -6.23, -12.45, 0.02], ["Mo", -4.68, -10.9, -1.54], ["Mo", -3.12, -9.33, -3.1], ["Mo", -1.55, -7.77, -4.65], ["Mo", -6.24, -15.56, 3.14], ["Mo", -4.68, -14.0, 1.57], ["Mo", -3.13, -12.44, 0.02], ["Mo", -1.55, -10.9, -1.55], ["Mo", -14.02, -10.9, 1.57], ["Mo", -1.56, -14.01, 1.56], ["Mo", 0.0, -12.45, 0.0], ["Mo", 1.56, -14.01, 1.57], ["Mo", -15.57, -6.22, -3.11], ["Mo", -14.01, -7.79, -1.55], ["Mo", -12.46, -6.23, -3.09], ["Mo", -12.46, -9.34, 0.01], ["Mo", -10.89, -7.78, -1.55], ["Mo", -9.35, -6.22, -3.12], ["Mo", -7.79, -4.67, -4.66], ["Mo", -12.45, -12.45, 3.12], ["Mo", -10.88, -10.9, 1.57], ["Mo", -9.35, -9.34, 0.01], ["Mo", -7.79, -7.79, -1.54], ["Mo", -6.24, -6.22, -3.09], ["Mo", -4.67, -4.67, -4.66], ["Mo", -10.89, -14.01, 4.68], ["Mo", -9.34, -12.46, 3.13], ["Mo", -7.78, -10.89, 1.56], ["Mo", -6.24, -9.33, 0.02], ["Mo", -4.68, -7.78, -1.56], ["Mo", -3.12, -6.23, -3.11], ["Mo", -1.55, -4.66, -4.67], ["Mo", -9.34, -15.57, 6.24], ["Mo", -7.77, -14.0, 4.69], ["Mo", -6.23, -12.44, 3.11], ["Mo", -3.14, -9.34, 0.01], ["Mo", -1.57, -7.79, -1.54], ["Mo", -4.67, -14.0, 4.67], ["Mo", -3.13, -12.44, 3.11], ["Mo", -1.56, -10.89, 1.56], ["Mo", -0.01, -9.33, 0.0], ["Mo", -1.56, -14.0, 4.66], ["Mo", 0.0, -12.46, 3.11], ["Mo", -12.46, -12.47, 6.24], ["Mo", -14.0, -4.67, -1.55], ["Mo", -14.01, -7.78, 1.58], ["Mo", -12.45, -6.22, 0.02], ["Mo", -10.88, -4.66, -1.53], ["Mo", -12.47, -9.34, 3.12], ["Mo", -10.91, -7.78, 1.57], ["Mo", -9.35, -6.22, 0.01], ["Mo", -7.79, -4.67, -1.53], ["Mo", -6.23, -3.12, -3.11], ["Mo", -10.9, -10.9, 4.68], ["Mo", -9.35, -9.33, 3.12], ["Mo", -7.79, -7.77, 1.57], ["Mo", -6.24, -6.21, 0.01], ["Mo", -4.67, -4.66, -1.54], ["Mo", -3.11, -3.11, -3.11], ["Mo", -10.89, -14.02, 7.79], ["Mo", -9.33, -12.46, 6.25], ["Mo", -7.78, -10.9, 4.69], ["Mo", -6.24, -9.34, 3.11], ["Mo", -4.68, -7.78, 1.56], ["Mo", -3.13, -6.22, 0.01], ["Mo", -1.56, -4.68, -1.55], ["Mo", -7.77, -14.05, 7.82], ["Mo", -6.21, -12.46, 6.23], ["Mo", -4.67, -10.88, 4.66], ["Mo", -3.13, -9.34, 3.11], ["Mo", -1.56, -7.77, 1.56], ["Mo", 0.0, -6.22, 0.0], ["Mo", -3.11, -12.44, 6.22], ["Mo", -1.55, -10.88, 4.67], ["Mo", 0.0, -9.34, 3.12], ["Mo", -0.01, -12.45, 6.22], ["Mo", 1.56, -10.9, 4.67], ["Mo", -14.0, -4.69, 1.57], ["Mo", -10.91, -4.68, 1.59], ["Mo", -9.32, -3.09, 0.01], ["Mo", -12.46, -9.35, 6.23], ["Mo", -10.91, -7.78, 4.67], ["Mo", -9.36, -6.24, 3.12], ["Mo", -7.84, -4.66, 1.6], ["Mo", -6.24, -3.09, 0.01], ["Mo", -10.89, -10.91, 7.79], ["Mo", -9.35, -9.35, 6.23], ["Mo", -7.78, -7.79, 4.69], ["Mo", -6.27, -6.21, 3.12], ["Mo", -4.69, -4.68, 1.58], ["Mo", -3.12, -3.11, 0.01], ["Mo", -1.55, -1.56, -1.56], ["Mo", -9.33, -12.48, 9.36], ["Mo", -7.78, -10.92, 7.8], ["Mo", -6.25, -9.33, 6.24], ["Mo", -4.68, -7.77, 4.68], ["Mo", -3.13, -6.23, 3.12], ["Mo", -1.57, -4.67, 1.56], ["Mo", 0.01, -3.13, 0.0], ["Mo", -1.57, -7.78, 4.67], ["Mo", -0.01, -6.23, 3.12], ["Mo", -12.46, -3.12, 3.13], ["Mo", -12.48, -6.24, 6.24], ["Mo", -10.93, -4.7, 4.68], ["Mo", -7.82, -4.67, 4.68], ["Mo", -6.25, -3.07, 3.08], ["Mo", -4.67, -1.56, 1.55], ["Mo", -17.12, -7.79, -7.77]]}, "run_times": ["relaxations with the learned potential PET-MAD, and not DFT, 4 runs (200 atoms): 24 to 41 s each on 4 vCPUs (AMD EPYC).", "PBEsol relaxation, in VASP, 8 runs (200 atoms): 288 to 2,879 s each on 32 vCPUs (AMD EPYC, Intel Xeon).", "r²SCAN single point with optical matrix elements, in VASP, 6 runs (200 atoms): 1,973 to 5,348 s each on 32 vCPUs (AMD EPYC, Intel Xeon).", "PBEsol single point with optical matrix elements, in VASP, 6 runs (200 atoms): 1,168 to 4,201 s each on 32 vCPUs (AMD EPYC).", "LDA single point with optical matrix elements, in VASP, 6 runs (200 atoms): 1,130 to 2,623 s each on 32 vCPUs (AMD EPYC)."]}